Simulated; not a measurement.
{"formula": "RbCuAsCl6", "space_group": "C2", "property": "band gap", "method": {"name": "HSE06, without phonons or spin–orbit coupling", "program": "dft", "known_error": "In our tests on 44 magnetic insulators of 3d metals, HSE06 missed the measured gap, mostly an edge of absorption, by 0.7 eV on average, and was usually too wide."}, "notes": ["The least direct gap is taken within one spin.", "HSE06's band edges were sought on its k-mesh, at points where the ground state's bands lie at or near their edges, and where its own levels pointed to a narrower gap. So a place that symmetry doesn't fix is usually taken from those bands, and is only rough.", "Coordinates of k are in the reciprocal axes of the conventional cell.", "The remaining notes are on the crystal's structure and ground state.", "r²SCAN binds monovalent Cu in halides too weakly against divalent Cu and the metal, by 0.3 to 0.5 eV for each Cu atom in our tests against measurement. So it makes the real CuCl, CuBr and CuI unstable, and halides with less Cu too stable.", "r²SCAN+rVV10 can choose the wrong magnetic order, or give one to a crystal that really has none."], "caution": "The crystal's structure or ground state is in some doubt; see the notes after the results.", "structure": {"cell": {"a": 6.545, "b": 11.182, "c": 6.98, "beta": 90.59}, "sites": [["Rb", "2a", 0, 0, 0], ["Cu", "2b", 0, 0.3201, 0.5], ["As", "2b", 0, 0.6705, 0.5], ["Cl", "4c", 0.1424, 0.5216, 0.3135], ["Cl", "4c", 0.2, 0.2037, 0.2765], ["Cl", "4c", 0.2349, 0.8275, 0.2964]], "relaxed_in": "r²SCAN+rVV10", "starting_structure": "a calculated one from the Alexandria database"}, "values": {"band_gap_eV": 2.18, "gap_type": "indirect, but nearly direct", "valence_top_at": "near k = (0.51, 0, −0.3)", "conduction_bottom_at": "near k = (0.44, 0, 0.38)", "least_direct_gap_eV": 2.2, "least_direct_gap_at": "near k = (0.44, 0, 0.38)", "sizes_of_the_largest_moments_within_atomic_spheres_μB": {"Cu": 0.69}}, "ground_state": {"method": "r²SCAN+rVV10", "program": "dft", "energy_above_hull_meV_per_atom": 86, "band_gap_eV": 0.93, "magnetic_order": "ferromagnetic", "kind_of_order_is_decided_in_this_method": false}, "notes_on_the_results": {"notes": ["Both edges belong to the minority spin.", "The remaining notes are on the crystal's structure and ground state.", "The crystal's relaxation moved far from the starting structure.", "The magnetic order is undecided, since the lowest states are too close to rank with confidence."]}, "run_times": {"this_property": ["HSE06 single point with band energies (9 atoms, 32 k-points, bands at 5 k-points, spin-polarised): 2.0 min on 16 vCPUs (Intel Xeon)."]}}